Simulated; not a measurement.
{"formula": "NbS2", "space_group": "R3m", "property": "orbital make-up of the electronic states", "method": {"name": "r²SCAN+rVV10, with Löwdin's projections of the states", "program": "our DFT code", "known_error": "In our tests on 61 crystals, our DFT code and VASP agreed within 0.05 eV on a centre and 1 point on a share nine times in ten, but another choice of orbitals often changes a share by 10 to 60% of itself, and typically moves a centre by 0.1 eV, or by 0.3 for an early metal's d and 0.7 for a metal's p."}, "notes": ["Our DFT code projects the states on free atoms' orbitals, made orthogonal by Löwdin's method, and our own script averages over energy, so counts and shares are approximate.", "A shell's centre is the mean energy of the middle 80% of its filled states, over all its element's atoms, and its marks are the means around their 10% and 90% points. Its count includes its share of the bonds, so a formally empty shell has one too.", "Energies are from the valence-band top, and states are counted down to −17 eV. A shell may have gaps between its marks, so its centre is a mean and needn't be a level. Weight in a distant band can pull a mark far out, and the centre too.", "The shares of the highest filled and the lowest empty state are means over any states that are degenerate with them. Those within 0.3 eV can differ, since a flatter band nearby can outweigh that state.", "The rest of the states lies in shells that aren't named, such as most elements' outer s, or in no orbital, as between the atoms. Most metals' empty p shells aren't projected on, so their neighbours' counts and shares take in part of that weight.", "The remaining notes are on the crystal's structure and ground state.", "r²SCAN+rVV10 can choose the wrong magnetic order, or give one to a crystal that really has none."], "caution": "The crystal's structure or ground state is in some doubt; see the notes after the results.", "structure": {"cell": {"a": 3.34, "c": 18.384}, "sites": [["Nb", "3a", 0, 0, 0], ["S", "3a", 0, 0, 0.2487], ["S", "3a", 0, 0, 0.4183]], "relaxed_in": "r²SCAN+rVV10", "starting_structure": "a calculated one from the Materials Project"}, "values": {"filled_shells": {"Nb 4d": {"electrons_per_atom": 4.0, "centre_eV": null, "lower_mark_eV": null, "upper_mark_eV": -0.4}, "S 3p": {"electrons_per_atom": 4.4, "centre_eV": -2.93, "lower_mark_eV": -5.0, "upper_mark_eV": -1.1}}, "shares_within_0.3_eV_of_the_valence_band_top_percent": {"Nb 4d": 67, "S 3p": 28, "the rest": 5}, "shares_within_0.3_eV_of_the_conduction_band_bottom_percent": {"Nb 4d": 78, "S 3p": 18, "the rest": 5}, "shares_of_the_highest_filled_state_percent": {"Nb 4d": 69, "S 3p": 24, "the rest": 7}, "shares_of_the_lowest_empty_state_percent": {"Nb 4d": 80, "S 3p": 15, "the rest": 5}}, "ground_state": {"method": "r²SCAN+rVV10", "program": "our DFT code", "energy_above_hull_meV_per_atom": 0, "magnetic_order": "antiferromagnetic"}, "notes_on_the_results": {"notes": ["Part of Nb 4d lies far down, among the s bands, which pull its lower mark down to −9.1 eV, and can pull its centre too, which comes out at −3.10 eV, so neither is given as a value.", "The remaining notes are on the crystal's structure and ground state.", "In its magnetic order, a distortion shifts atoms by up to 0.01 Å, which is averaged out in the structure that is given.", "Calculated moments can open a gap as narrow as this crystal's in one that is really a metal, as r²SCAN's do in TaSe₂, though a real gap may also be wider."]}, "run_times": {"this_property": ["Our DFT code, r²SCAN+rVV10 single point with density of states (12 atoms, 243 k-points, 1,445-point k-mesh for the density of states, spin-polarised): 2.2 min on 16 vCPUs (Intel Xeon)."]}}